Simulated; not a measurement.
{"formula": "MnGaTeO6", "space_group": "C2/c", "property": "magnetic ordering temperature, exchange couplings and magnons", "method": {"name": "r²SCAN+U (U = 1.7 eV on Mn) fit to collinear orders' energies, with a classical Monte Carlo", "program": "The DFT code and UppASD 6.0.2", "known_error": "On oxides and fluorides with a U it was mostly too low, and came within a quarter of the measured ordering temperature for 7 of 9 in our first test but only 1 of 11 in a second, where it gave 0.1 to 2 times the measured one, and it was far too high for a ferromagnetic iodide."}, "notes": ["The couplings are from the energies of collinear orders, with the relaxed crystal held. 16 runs were made, in cells of up to 36 atoms. The k-meshes have 48 to 96 points.", "The Curie–Weiss temperature is much rougher than an ordering temperature, and can have the wrong sign where couplings compete.", "A coupling's neighbours are the number of such pairs that an atom of its first site has, on average.", "With the same couplings, quantum spins S would have mean-field and Curie–Weiss temperatures (S + 1)/S times as large as these classical ones.", "With a U the couplings and magnons may still be too strong. Classical spins order too low, which can hide that in the temperature.", "The values leave out spin–orbit coupling.", "The remaining notes are on the crystal's structure and ground state.", "In our tests on oxides, the gap in r²SCAN with a U missed measured ones by 0.5 eV on average, and was about as often too wide as too narrow.", "r²SCAN+U can choose the wrong magnetic order, or give one to a crystal that really has none.", "With a U, an order of the d orbitals can distort a crystal far more than it really does."], "structure": {"cell": {"a": 4.942, "b": 8.828, "c": 8.805, "beta": 90.86}, "sites": [["Mn", "4a", 0, 0, 0], ["Ga", "4e", 0, 0.3203, 0.25], ["Te", "4e", 0, 0.6523, 0.25], ["O", "8f", 0.1614, 0.4914, 0.3694], ["O", "8f", 0.1762, 0.1542, 0.374], ["O", "8f", 0.1764, 0.1934, 0.8647]], "relaxed_in": "r²SCAN+U (U = 1.7 eV on Mn)", "starting_structure": "a calculated one from the Alexandria database"}, "values": {"curie_temperature_K": 40, "mean_field_temperature_K": 58, "curie_weiss_temperature_K": 58, "model_keeps_the_order": true, "magnon_bandwidth_meV": 16, "spin_wave_stiffness_meV_Å2": 29, "exchange_stiffness_pJ_per_m": 0.48, "mean_spins_with_what_they_induce_μB": {"Mn": 4.0}, "chief_couplings": [{"pair": "Mn–Mn", "distance_Å": 4.4, "neighbours": 2, "J_meV": -0.27}, {"pair": "Mn–Mn", "distance_Å": 4.94, "neighbours": 2, "J_meV": 0.43}, {"pair": "Mn–Mn", "distance_Å": 5.06, "neighbours": 2, "J_meV": -0.89}, {"pair": "Mn–Mn", "distance_Å": 6.57, "neighbours": 2, "J_meV": 1.81}, {"pair": "Mn–Mn", "distance_Å": 6.68, "neighbours": 4, "J_meV": 3.21}]}, "ground_state": {"method": "r²SCAN+U", "program": "dft", "energy_above_hull_meV_per_atom": 80, "magnetic_order": "ferromagnetic"}, "notes_on_the_results": {"notes": ["They are fitted to E = −Σ J e·e over pairs of unit vectors, so a positive J favours parallel spins. There are 7 couplings, out to 8.8 Å, which take in those of longer bonds. Of the couplings, 2 are too small to tell from none, and taken as none. The fit has no separate term for 4 bonds within that reach, the shortest at 6.67 Å, so their couplings are either missing or taken in by others. The fit misses the energies by 0.08 meV per spin, where those energies span 16 meV per spin.", "All of one atom's couplings add up to: Mn +15.0 meV.", "In the model this order is stable against every small turn, so no spiral, canting or other order lies lower.", "The magnons are from linear spin-wave theory without anisotropy. Their stiffness is the geometric mean of three principal values that run from 3.7 to 120 meV Å².", "The remaining notes are on the crystal's structure and ground state.", "The crystal's relaxation began in space group P-31c with 18 atoms in the primitive cell, and didn't keep that symmetry.", "The gap depends on the magnetic order: on the k-points of the final runs in r²SCAN+U, an order with opposed spins at +1.3 meV per Mn has a gap about 0.4 eV wider than the given order's."]}, "run_times": {"this_property": ["r²SCAN+U single point, 16 runs (spin-polarised): from 10 s (18 atoms, 96 k-points) to 40 s (36 atoms, 54 k-points) on 16 vCPUs (AMD EPYC), summing to 6.7 min.", "UppASD, classical Heisenberg Monte Carlo temperature scan with the model's ground state and spin waves (2 spins and 12 couplings per cell, supercells of some thousands of spins): 24 s on 16 vCPUs (AMD EPYC).", "Together these used 1.9 vCPU-hours."]}}